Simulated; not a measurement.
{"formula": "Y4Zr3O12", "space_group": "P-1", "property": "point defect", "of": {"defect": "Y vacancy", "site": ["Y", "2i", 0.3027, 0.1345, 0.6097]}, "method": {"name": "r²SCAN supercell at one k-point, searched from several starting structures in PBEsol, corrected for its size, and set against HSE06's band edges", "program": "VASP 6.6.1, with our DFT code for the band edges and the permittivity, and pydefect 0.10.1 for the correction", "known_error": "This sort of defect wasn't checked systematically, but donors' levels deeper than 0.1 eV were 0.4 eV from measured ones on average, and anion vacancies' 0.6 eV, and localised holes were up to 0.8 eV too deep; formation energies were 0.5 eV off for Schottky and Frenkel pairs, nearly all in halides, and a like calculation of neutral oxygen vacancies was 0.8 eV off."}, "notes": ["At a charge of −1 or above, the vacancy's holes can bond the anions around it in many ways. So further starting structures brought those anions together, or moved one towards the empty site. The most promising new structures, if any, were also relaxed in r²SCAN, and count where it finds them clearly lower. A still lower one isn't ruled out.", "The remaining notes are on the crystal's structure and ground state.", "The gap in r²SCAN is typically 20 to 30% too narrow, by our tests."], "caution": "Some of these results are doubtful; see the notes after them.", "values": {"host_band_gap_eV": 5.83, "stable_charges": [3, 2, 1, 0, -2, -3], "further_charges_may_be_stable": true, "transition_levels": [{"charges": "+3/+2", "above_valence_band_eV": 0.8, "below_conduction_band_eV": 5.03}, {"charges": "+2/+1", "above_valence_band_eV": 1.02, "below_conduction_band_eV": 4.81}, {"charges": "+1/0", "above_valence_band_eV": 1.3, "below_conduction_band_eV": 4.53}, {"charges": "0/-2", "above_valence_band_eV": 1.57, "below_conduction_band_eV": 4.25}, {"charges": "-2/-3", "above_valence_band_eV": 1.72, "below_conduction_band_eV": 4.11, "kind": "hole localised at the defect"}], "formation_energy_with_fermi_level_at_valence_band_top_eV": {"+3": 2.67, "+2": 3.46, "+1": 4.49, "0": 5.79, "-1": 7.45, "-2": 8.93, "-3": 10.65}, "formation_energy_with_fermi_level_in_mid_gap_eV": 1.91, "growth_for_these_energies": {"favours_the_defect": "most", "chemical_potentials_from_elements_at_0_K_eV": {"Y": -8.13}, "in_equilibrium_with": ["O₂ gas at 1000 K and 1 bar", "solid Y₂Zr₄O₁₁ from our own calculations"]}, "opposite_growth": {"chemical_potentials_from_elements_at_0_K_eV": {"Y": -1.23}, "in_equilibrium_with": ["solid Y₂O₃ from the Materials Project", "solid ZrO (structure by analogy)"], "adds_to_formation_energy_eV": 6.9}, "unpaired_electrons": {"+3": 0, "+2": 1, "+1": 0, "0": 1, "-2": 1, "-3": 0}, "capture_of_a_carrier": {"charge_before": -2, "captures": "electron", "zero_phonon_line_eV": 4.11, "relaxation_energy_eV": 1.39, "mean_phonon_energy_meV": 49, "huang_rhys_factor": 28.1, "classical_barrier_to_nonradiative_capture_eV": 1.34, "emission_peak_if_radiative_eV": 2.73, "emission_width_at_300_K_eV": 0.72}}, "structure": {"cell": {"a": 6.318, "b": 6.37, "c": 6.552, "alpha": 99.88, "beta": 98.48, "gamma": 99.61}, "sites": [["Y", "2i", 0.3027, 0.1345, 0.6097], ["Y", "2i", 0.3871, 0.6996, 0.8659], ["Zr", "1a", 0, 0, 0], ["Zr", "2i", 0.1518, 0.6025, 0.3301], ["O", "2i", 0.0224, 0.6788, 0.8823], ["O", "2i", 0.0787, 0.9126, 0.3046], ["O", "2i", 0.1716, 0.4303, 0.5746], ["O", "2i", 0.3138, 0.0662, 0.9406], ["O", "2i", 0.4114, 0.8115, 0.5657], ["O", "2i", 0.4137, 0.5837, 0.1795]], "relaxed_in": "r²SCAN", "starting_structure": "a calculated one from the Materials Project"}, "ground_state": {"method": "r²SCAN", "program": "our DFT code", "energy_above_hull_meV_per_atom": 0, "magnetic_order": "none"}, "notes_on_the_results": {"notes": ["Charges from +3 to −3 were calculated, in a supercell of 76 atoms whose images lie 9.7 Å apart. There, at one mean-value k-point, away from Γ, VASP relaxed 72 defect structures with PBEsol, and then, with r²SCAN, the best at each charge that the defect held. A relaxation stops, often at its first step in the second functional, once it is predicted to gain under 4 meV more in the first or 8 meV in the second, and that gain is counted. One that runs out of steps may have up to 50 meV left. The size correction (after Kumagai and Oba) uses a static permittivity of 17 to 22 by axis. Of two sites it is on the one that is lowest at a charge of −3, by 0.21 eV in PBEsol. Its other charges were started only there, and on another site its levels may differ.", "Aligned by the mean electrostatic potential, HSE06's valence-band top lies 0.75 eV below r²SCAN's, and its conduction-band bottom 0.37 eV above r²SCAN's, whose gap is 4.70 eV with the supercell's settings. Unless it is said below, a deep level stays put while those edges move, so its depth changes by that edge's shift.", "The level (0/−2) takes more than one electron at once, but there the charge −1 lies 0.09 eV higher, so near that a negative U isn't shown. At the level (−2/−3) the hole is localised on a single O (one with 2 Y and 1 Zr neighbours). Its energy is taken from the orbital that it empties, in the distorted cell with that orbital filled, since r²SCAN would spread it out, and moves with the valence-band top from r²SCAN to HSE06.", "At a charge of −3, its 7 nearest O (at first 2.21 to 2.54 Å away) move by up to 0.4 Å outwards. At a charge of 0, with one unpaired electron and 85% of the atoms' spin on two O, one O atom nearby moves 2.2 Å, and then has 1 O at 1.36 Å. At a charge of +1, one O atom nearby moves 2.1 Å, into the empty site, and then has 2 O at 1.45 to 1.50 Å. At a charge of +2, with one unpaired electron and 77% of the atoms' spin on three O, one O atom nearby moves 1.9 Å, and then has 2 O at 1.37 to 1.44 Å. At a charge of +3, one O atom nearby moves 1.9 Å, into the empty site, and then has 2 O at 1.40 to 1.48 Å, while one other O atom moves 1.1 Å towards the site, and 4 atoms have between them formed 3 O–O bonds of 1.40 to 1.48 Å. At a charge of −2 the defect has the localised hole. 75% of its orbital is on one O, with 6% on another O nearby. The first O's bond to Zr, of 2.04 Å, lengthens by 0.22 Å, and its 2 bonds to Y, of 2.17 to 2.21 Å, lengthen by 0.11 Å.", "At a charge of −1 it or the atoms near it can rearrange, but the best such structure that was found misses being stable by 0.09 eV where it comes nearest: one O atom nearby moves 1.1 Å, and then has 1 O at 1.52 Å.", "At a charge of −2 the defect can capture an electron from the conduction-band bottom, which frees 4.11 eV. The atoms then move, by 2.9 amu^½ Å in mass-weighted distance, and give 1.39 eV to phonons, so the emission peaks at 2.73 eV. Of that relaxation, 0.41 eV is the correction for the cell's size, mostly for the ions' polarisation beyond it. The motion and its forces are only those within the cell. By the forces that set off that motion, the phonons' mean energy is 49 meV, and so the Huang–Rhys factor is 28. That makes the band 0.62 eV wide at half its height in the cold, and 0.72 eV at 300 K. The two states' parabolas cross 1.3 eV up, which is the classical barrier to capture without light. Any error in HSE06's gap passes into these energies. Stiff modes rule the phonons' mean energy, so the Huang–Rhys factor is a lower bound. The electron is taken from its band's edge, though by this method it first traps itself in this crystal, by 0.49 eV, which would lower the zero-phonon line by as much. In our tests in GaN, this method's emission peaks were 0.15 to 0.9 eV too low.", "With the Fermi level at the valence-band top, Zr on Y's site and a distant vacancy of Zr together cost 2.6 eV less, so there this vacancy may turn into such a pair. By this method a hole also traps itself in the perfect crystal, by 0.74 eV, so no more than the rest of its depth binds it to the defect.", "O₂ is taken as no richer than at 1000 K and 1 bar, and all else is at 0 K. With the Fermi level less than 2.28 eV below the conduction-band bottom its energy is below zero, so it would form until it had pushed the Fermi level back.", "By this method, the last hole at a charge of +3 is bound hardly more deeply, if at all, than one that traps itself in the perfect crystal, which gains 0.74 eV with its self-interaction avoided. So it may belong or pass to the host, and that charge may not be stable. The charge +2 is stable by only 0.11 eV, which is within this method's error, so it may not be stable at all. Only the nearest neighbours are listed, so longer bonds may be left out. HSE06 often makes so wide a gap too narrow, by a few tenths of an eV or, in the widest, by over 2 eV, so levels may lie further from one edge or both than is given, and one just inside the true gap may be missed. The edges' error also passes into the formation energies of charged states, and of those with a shallow or localised carrier."]}, "run_times": {"this_property": ["Our DFT code, r²SCAN single point (19 atoms, 48 k-points): 14 s on 4 vCPUs (Intel Xeon).", "Our DFT code, HSE06 single point with band energies (19 atoms, 3×3×3 k-mesh, bands at 8 k-points): 1.9 min on 16 vCPUs (Intel Xeon).", "Our DFT code, r²SCAN single point with band energies (19 atoms, 100 k-points, bands at 4 k-points): 33 s on 4 vCPUs (Intel Xeon Platinum 8488C).", "Our DFT code, r²SCAN DFPT Γ-point phonons, permittivity and Born charges with their ground state (19 atoms, 48 k-points, further k-points of its own for the field's response): 32 s on 16 vCPUs (AMD EPYC).", "pydefect, finite-size charge corrections, 90 runs: 1 to 4 s each on 4 vCPUs, summing to 3.3 min.", "Its runs, timed or not, include those on the perfect crystal, and any on an element, but not those behind its hull of competing phases."]}}